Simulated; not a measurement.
{"formula": "TiIr", "space_group": "Pm-3m", "property": "optical response and colour of a metal", "method": {"name": "r²SCAN", "program": "dft", "known_error": "In our tests on 21 metals, its reflectance near 633 nm missed the measured one by 4 percentage points in the median, but by 19 to 28 in copper, TiN and AuAl₂, and in an earlier test by 38 in VN."}, "notes": ["The spectrum is that of independent particles, without local fields or spin–orbit coupling. The free electrons' damping isn't calculated, but taken as 0.1 eV. The transitions between bands are smeared by 0.1 eV, and their lifetimes, which would smooth peaks and dips, are left out.", "A reflectance is a flat surface's at normal incidence, and the colour is that of its mirror reflection in daylight. They and ε are means over polarisations. The film is free-standing and has that mean ε, and the sunlight is AM1.5G. The sphere is far smaller than the wavelength, and a value for a range is a mean over photon energy. The dip is the lowest clear local minimum from 390 to 750 nm, and its place is only rough.", "These are the figures of the magnetic order that is given, and can change much with that order. The plasma energy and colour can be far off if the moments are false.", "The lowest plasmon is taken as the first energy at which ε₁ rises through zero with an ε₂ under 2, or under 5 if that zero is sharp. The strongest peak of energy loss can lie far higher. Over 8 eV ε₁ often grazes zero, so the plasmon can be many eV wide, and another zero could have counted. Its energy hasn't been tested against measurement.", "The remaining notes are on the crystal's structure and ground state.", "A real form can lie above another if it is made at high pressure or temperature. DFT can also misrank two forms, as r²SCAN puts rutile above anatase, and hcp Co above bcc.", "The magnetic orders were compared without spin–orbit coupling, which is strong on Ir, and can change which is lowest."], "caution": "The crystal's structure or ground state is in some doubt; see the notes after the results.", "values": {"unscreened_plasma_energy_of_free_electrons_eV": 5.46, "lowest_plasmon_eV": 11.72, "interband_onset_eV": null, "reflectance_percent": {"450 nm": 48, "550 nm": 49, "633 nm": 45, "650 nm": 44}, "permittivity_at_633_nm": {"ε1": 12, "ε2": 16}, "dip_in_reflectance": {"wavelength_nm": 700, "reflectance_percent": 41}, "interband_ε2": {"0.5 eV": 59, "0.75 eV": 34, "1 eV": 24, "1.25 eV": 18, "1.5 eV": 14, "2 eV": 17, "3 eV": 23, "5 eV": 15}, "colour_CIELAB": {"L*": 75, "a*": -2, "b*": 0, "C*": 2}, "sunlight_absorbed_by_an_opaque_piece_percent": 44, "daylight_through_a_10_nm_film_percent": 22, "absorption_of_a_small_sphere_in_water_um2_per_um3": {"400 to 700 nm": 9.1, "700 to 1350 nm": 7.3}, "mean_interband_ε2_from_800_to_2500_nm": 27}, "structure": {"cell": {"a": 3.106}, "sites": [["Ti", "1a", 0, 0, 0], ["Ir", "1b", 0.5, 0.5, 0.5]], "relaxed_in": "r²SCAN", "starting_structure": "a calculated one from the Materials Project"}, "ground_state": {"method": "r²SCAN", "program": "dft", "energy_above_hull_meV_per_atom": 112, "magnetic_order": "ferromagnetic"}, "notes_on_the_results": {"notes": ["The mean ε₁ first rises through zero at 1.54 eV, but with an ε₂ of 14 that is too damped to count as a plasmon. The lowest zero that is sharp, or has little loss, is the plasmon at 11.72 eV.", "Up to 8 eV, the mean ε₂ of the transitions between bands has a local peak of 25 at 3.2 eV. It is already over 1 at 0.3 eV, the lowest energy that is looked at, so no onset is given. A clear window, in which it stays under 1 just above the plasmon, is looked for only where the plasmon lies under 5 eV.", "Between 0.5 and 5 eV, a small sphere of it in water absorbs with its most prominent peak at 1.55 eV, where its cross-section for each volume is 11 μm² per μm³ and ε is 0.46 + 14i. By 5 eV that cross-section has risen further, to 32. The sphere's plasmon needs ε₁ near −3.5 and a small ε₂.", "The remaining notes are on the crystal's structure and ground state.", "The crystal lies 112 meV per atom above another structure of this formula, one from OQMD in space group Cmmm.", "DFT often gives a metal weak moments that the real one lacks, so this one's may not be real."]}, "run_times": {"this_property": ["r²SCAN single point with independent-particle optics (2 atoms, 6,750 k-points, 20 empty bands, spin-polarised): 2.0 min on 4 vCPUs (AMD EPYC)."]}}